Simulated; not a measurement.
{"formula": "YTaO4", "space_group": "C2/c", "property": "point defect", "of": {"defect": "Ta on Y's site"}, "method": {"name": "DD-RSH-CAM supercell at one k-point, with the atoms held where r²SCAN left them after a search in PBEsol, and corrected for its size", "program": "VASP 6.6.1, with our DFT code for the band gap and the permittivities, and pydefect 0.10.1 for the correction", "known_error": "This sort of defect wasn't checked systematically, but donors' levels deeper than 0.1 eV were 0.4 eV from measured ones on average, and anion vacancies' 0.2 eV."}, "notes": ["Charges from +2 to −4 were calculated, in a supercell of 60 atoms whose images lie 9.8 Å apart. There, at one mean-value k-point, away from Γ, VASP relaxed 28 defect structures with PBEsol, and then, with r²SCAN, the best at each charge that the defect held. A relaxation stops, often at its first step in the second functional, once it is predicted to gain under 4 meV more in the first or 8 meV in the second, and that gain is counted. One that runs out of steps may have up to 50 meV left. The size correction (after Kumagai and Oba) uses a static permittivity of 13 to 29 by axis.", "Where Ta has a partly filled d or f shell, its levels are less sure, since its structures and spins are r²SCAN's, and a hybrid too can misplace such a shell.", "The remaining notes are on the crystal's structure and ground state.", "In a wide-gap oxide of Ti, V, Nb, Ta, Mo or W, the gap in r²SCAN is typically 0 to 15% below the measured edge of absorption, by our tests."], "caution": "Some of these results are doubtful; see the notes after them.", "structure": {"cell": {"a": 6.99, "b": 10.966, "c": 5.06, "beta": 130.65}, "sites": [["Y", "4e", 0, 0.1314, 0.25], ["Ta", "4e", 0, 0.6018, 0.25], ["O", "8f", 0.1575, 0.2903, 0.6607], ["O", "8f", 0.2426, 0.4686, 0.2118]], "relaxed_in": "r²SCAN", "starting_structure": "a calculated one from the Materials Project"}, "values": {"host_band_gap_eV": 6.98, "stable_charges": null, "transition_levels": [{"charges": "+2/+1", "above_valence_band_eV": 4.45, "below_conduction_band_eV": 2.53}, {"charges": "+1/-1", "above_valence_band_eV": null, "below_conduction_band_eV": null}, {"charges": "-1/-4", "above_valence_band_eV": null, "below_conduction_band_eV": null}]}, "ground_state": {"method": "r²SCAN", "program": "our DFT code", "energy_above_hull_meV_per_atom": 0, "magnetic_order": "none"}, "notes_on_the_results": {"notes": ["VASP then ran DD-RSH-CAM on seven of the defect's structures and on the perfect cell, with the atoms held. Those are the states that were stable in r²SCAN or might become so, and the hybrid hasn't tested any other charge. The valence-band top is the perfect cell's highest level, moved by r²SCAN's step from its k-point to the true top, and the gap of 7.0 eV is DD-RSH-CAM's by our DFT code. These values leave out spin–orbit coupling, which hardly changes the ground state's gap. DD-RSH-CAM's share of exact exchange falls from 100% at short range to 23% at long range, which is the inverse of the crystal's electronic permittivity, and is half way between at 0.3 Å. Where a band edge is made of d levels whose shell isn't full, DD-RSH-CAM's gap can be far too wide: by 1 to 3 eV in the monoxides from MnO to NiO (Liu et al., 2020, J. Phys.: Condens. Matter 32, 015502). In our tests it is 0.7 eV too wide in TiO₂, whose shell is empty, and in LiCoO₂, whose cobalt has no moment, it is 6.5 eV where HSE06 gives 4.2.", "The study in r²SCAN has these doubts. The closed shell at a charge of −2 came out unstable beside a stable open one, from whose structure it wasn't started. So a lower form or spin of it may have been missed, and its energy and levels aren't settled. The hybrid ran only on its structures, so a level beside a charge of −2 isn't settled here either.", "At a charge of 0 it was run only without spin, between two states that have spin. So a lower state there may have been missed, and the level that skips it isn't settled.", "As the Fermi level rises through the gap, the defect's charge seems to go from +2 to +1, then −1, then −4. (+2/+1) lies 4.45 eV above the valence-band top and 2.53 eV below the conduction-band bottom. (+1/−1) isn't settled, and came out 5.85 eV above the valence-band top and 1.14 eV below the conduction-band bottom. It takes more than one electron at once (negative U), and there the charge 0 lies 0.23 eV higher. (−1/−4) isn't settled, and came out 6.29 eV above the valence-band top and 0.69 eV below the conduction-band bottom. It takes more than one electron at once (negative U), and there the charge −2 lies 0.32 eV higher and −3 lies 0.22 eV higher.", "Counting from the valence-band top, the study from r²SCAN's energies, in HSE06's gap of 5.7 eV, has (+2/+1) at 3.98 eV; (+1/0) at 5.00 eV; (0/−1) at 5.07 eV; (−1/−4) at 5.51 eV. That puts (+2/+1) 1.73 eV, (+1/0) 0.72 eV, (0/−1) 0.64 eV and (−1/−4) 0.20 eV below HSE06's conduction-band bottom. Not all of that study's levels are settled.", "At a charge of +2, it has 8 O at 2.04 to 2.32 Å, where Y had 8 O at 2.29 to 2.45 Å. At a charge of +1, with one unpaired electron and 91% of the atoms' spin on one Ta, it has 8 O at 2.14 to 2.31 Å, where Y had 8 O at 2.29 to 2.45 Å. At a charge of −1, with one unpaired electron and 89% of the atoms' spin on three Ta, it has 7 O at 2.05 to 2.29 Å, where Y had 8 O at 2.29 to 2.45 Å (of which 1 O is now 2.70 Å away). At a charge of −4, it has 4 O at 2.11 Å, where Y had 8 O at 2.29 to 2.45 Å (of which 4 O are now 2.78 to 3.41 Å away), and lies 1.1 Å off the site.", "At a charge of −1, DD-RSH-CAM leaves a force of 1.7 eV/Å, net of any in the perfect cell, on an atom, so that state might gain up to some tenths of an eV by relaxing.", "Places off the site weren't searched at a charge of +2, and so small an ion may lie lower at one. Only the nearest neighbours are listed, so longer bonds may be left out.", "Another form of this crystal is 4 meV per atom lower, so this one may be unstable to a distortion that this supercell can't hold."]}, "run_times": {"this_property": ["Our DFT code, r²SCAN DFPT permittivity and Born charges with their ground state (12 atoms, 75 k-points, further k-points of its own for the field's response): 6 s on 16 vCPUs (AMD EPYC).", "Our DFT code, RPA@r²SCAN dielectric matrix at one q-point with its ground state (12 atoms, 4 k-points, 1,321 empty bands, 150 eV screening cutoff): 15 s on 16 vCPUs (AMD EPYC).", "Our DFT code, DD-RSH-CAM single point (12 atoms, 45 k-points): 22 s on 16 vCPUs (AMD EPYC).", "Our DFT code, DD-RSH-CAM's screened stand-in single point with band energies (12 atoms, 45 k-points, bands at 4 k-points): 56 s on 16 vCPUs (Intel Xeon).", "Our DFT code, r²SCAN single point (12 atoms, 75 k-points): 8 s on 4 vCPUs (AMD EPYC).", "Our DFT code, HSE06 single point with band energies (12 atoms, 45 k-points, bands at 4 k-points): 39 s on 16 vCPUs (AMD EPYC).", "Our DFT code, r²SCAN single point with band energies (12 atoms, 147 k-points, bands at 4 k-points): 11 s on 4 vCPUs (AMD EPYC).", "Our DFT code, r²SCAN DFPT Γ-point phonons, permittivity and Born charges with their ground state (12 atoms, 75 k-points, further k-points of its own for the field's response): 18 s on 16 vCPUs (AMD EPYC).", "pydefect, finite-size charge corrections, 34 runs: 2 to 3 s each on 4 vCPUs (AMD EPYC), summing to 86 s.", "Its runs, timed or not, include those on the perfect crystal, and the semilocal search for the defect's structures."]}}